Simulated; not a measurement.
{"formula": "BiInO2", "space_group": "P6_3/mmc", "property": "surface energy and work function", "of": {"face": "(0 0 0 1)", "terminations": ["O, with In at 1.08 Å beneath it as cut", "Bi, with O at 2.38 Å beneath it as cut"]}, "method": {"name": "r²SCAN on a slab", "program": "dft", "known_error": "In our r²SCAN tests, work functions were 0.2 eV too low on average and up to 0.7 (37 faces of 16 crystals), and five elements' mean surface energies within 21% of measurement; compounds' are untested."}, "notes": ["The surface stress is rough: in our test on one face of a metal, it went from 0.8 to 1.9 N/m with the mesh and the thickness.", "The cut breaks 10.3 Bi–O (2.38 Å) bonds per nm², for the two new faces together.", "The slab's two sides differ, so its energy and stress are their means, and any pair of numbers is in the order of the terminations.", "The slab is bare and stoichiometric. A learned potential (PET-OMat) chose its cut and starting positions, from which r²SCAN relaxed it, with its middle held. A reconstruction may have been missed, and no other thickness was tried.", "The values leave out spin–orbit coupling."], "structure": {"cell": {"a": 3.347, "c": 13.818}, "sites": [["Bi", "2c", "1/3", "2/3", 0.25], ["In", "2a", 0, 0, 0], ["O", "4f", "1/3", "2/3", 0.0779]], "relaxed_in": "r²SCAN", "starting_structure": "a calculated one from the Alexandria database", "slab": {"atoms": 8, "thickness_A": 13.8, "surface_cell": {"a": 3.35, "b": 3.35, "gamma": 120.0}}}, "values": {"mean_surface_energy_J_per_m2": 0.97, "work_function_eV": [7.64, 3.45], "mean_tensile_surface_stress_averaged_over_directions_N_per_m": 0.0, "outer_atoms_move_out_from_slab_middle_A": [{"O": -0.28}, {"Bi": -0.08}]}, "ground_state": {"method": "r²SCAN", "program": "dft", "energy_above_hull_meV_per_atom": 67, "magnetic_order": "none"}, "notes_on_the_results": {"notes": ["Another cut of this face gives 1.08 J/m².", "The remaining notes are on the crystal's structure and ground state.", "Spin–orbit coupling takes the ground state's density of states at the Fermi level from 0.13 to 0.16 per eV per atom."]}, "run_times": {"this_property": ["The learned potential PET-OMat, first guess at the structure, which DFT may not use (8 atoms): 12 s on 4 vCPUs (AMD EPYC).", "The learned potential PET-OMat, screening and relaxations of candidate slabs, 3 runs (at most 112 atoms): from 30 s (1 face) to 5.5 min (13 faces) on 16 vCPUs, summing to 7.2 min.", "r²SCAN relaxation in a fixed cell, 3 runs (cell with vacuum): from 24 s (16 atoms, 77 k-points, 6 steps) to 2.1 min (64 atoms, 18 k-points, 7 steps) on 16 vCPUs (AMD EPYC), summing to 3.0 min.", "r²SCAN relaxation in a fixed cell (8 atoms, 121 k-points, cell with vacuum, 4 steps): 17 s on 4 vCPUs (AMD EPYC).", "r²SCAN single point, 5 runs: from 21 s (16 atoms, 170 k-points, cell with vacuum) to 2.1 min (64 atoms, 36 k-points, cell with vacuum) on 16 vCPUs (AMD EPYC), summing to 4.1 min.", "r²SCAN single point, 3 runs (8 atoms): from 16 s (1,445 k-points) to 48 s (1,564 k-points) on 4 vCPUs (AMD EPYC), summing to 81 s.", "Together these used 3.9 vCPU-hours.", "These runs were for 4 cuts of its faces together."]}}